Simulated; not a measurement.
{"formula": "Rb2Na2PaSe4", "space_group": "C2/m", "property": "effective masses", "method": {"name": "r²SCAN+rVV10 without spin–orbit coupling or phonons, as the bare bands' conductivity masses, averaged over each edge's carriers at 300 K", "program": "The DFT code and BoltzTraP2 26.3.1"}, "notes": ["A carrier's mass is the harmonic mean over directions.", "The distance to the next band is the least at one k-point, among the states within 0.1 eV of the edge.", "The masses are averaged over magnetic domains.", "The moments are held in their order, which a real crystal may have lost at 300 K. Another order, even of nearly the same energy, can halve or double a heavy mass.", "Values are capped at 50 mₑ. A heavier mass is only rough, and the interpolation's noise can make it far too light.", "In reality an actinide's 5f bands are much changed by spin–orbit coupling and by correlation, which are left out, so the figures for any edge that is made of them are only a rough guide.", "The remaining notes are on the crystal's structure and ground state.", "Few compounds of Pa have been made, so a missing competing phase is likelier than usual.", "A partly filled 5f shell has several states in r²SCAN, and a calculation can end in one that is up to 0.1 eV per atom above the lowest, with another gap and another ranking of the magnetic orders.", "r²SCAN puts the filled 5f levels of protactinium too high and the empty ones too low, so the real gap may be much wider than r²SCAN's.", "With spin–orbit coupling a gap in r²SCAN+rVV10 is usually too narrow, so it needn't be nearer the real one than the gap without.", "r²SCAN+rVV10 can choose the wrong magnetic order, or give one to a crystal that really has none."], "caution": "Some of these results are doubtful; see the notes after them.", "values": {"electron_mass_mₑ": 7.5, "electron_masses_by_direction_mₑ": {"along b": 2.6, "at 10° from the normal to the bc plane": "over 50", "at 10° from c": "over 50"}, "electron_density_of_states_mass_mₑ": 9.9, "effective_density_of_conduction_states_at_300_K_per_cm3": 7.8e+20, "distance_to_the_next_conduction_band_of_its_spin_eV": 0.08, "hole_mass_mₑ": "over 50", "hole_masses_by_direction_mₑ": {"along b": "over 50", "at 9° from the normal to the bc plane": "over 50", "at 9° from c": "over 50"}, "hole_density_of_states_mass_mₑ": 25, "effective_density_of_valence_states_at_300_K_per_cm3": 3.1e+21, "distance_to_the_next_valence_band_of_its_spin_eV": 1.52}, "structure": {"cell": {"a": 16.365, "b": 4.428, "c": 8.103, "beta": 111.42}, "sites": [["Rb", "4i", 0.1375, 0, 0.5587], ["Na", "4i", 0.3194, 0, 0.0246], ["Pa", "2a", 0, 0, 0], ["Se", "4i", 0.1882, 0, 0.1829], ["Se", "4i", 0.4946, 0, 0.2345]], "relaxed_in": "r²SCAN+rVV10", "starting_structure": "a calculated one from the Alexandria database"}, "ground_state": {"method": "r²SCAN+rVV10", "program": "dft", "energy_above_hull_meV_per_atom": 46, "magnetic_order": "antiferromagnetic"}, "notes_on_the_results": {"notes": ["Electrons: 2.63 mₑ along b, 87 at 10° from the normal to the bc plane and 110 at 10° from c, with a harmonic mean of 7.48. Their density-of-states mass, with all bands and valleys, is 9.90 mₑ. At the edge's own wavevector, the next band of its spin lies 0.30 eV higher. Among the states within 0.1 eV of the edge, that vertical distance falls to about 0.08 eV.", "Holes: 880 mₑ along b, 1800 at 9° from the normal to the bc plane and 5300 at 9° from c, with a harmonic mean of 1600. Their density-of-states mass, with all bands and valleys, is 24.8 mₑ. At the edge's own wavevector, the next band of its spin lies 1.67 eV lower. Among the states within 0.1 eV of the edge, that vertical distance falls to about 1.52 eV.", "The gap of these bands, 0.93 eV, is well under HSE06's, 2.48, so their edges may be other states than the real ones, or have other shapes.", "The magnetic cell is twice as large as the crystal's primitive cell. That folds the bands, so the next band can be the same one, brought from another wavevector.", "The remaining notes are on the crystal's structure and ground state.", "The ground state's moments on protactinium are the spins alone, without the orbital moments that spin–orbit coupling brings. The real moments on protactinium, and their order, may be quite different, or they may vanish."], "on_the_method": {"known_error": "We have no test on magnets or on bands as narrow as its electrons' and holes', whose masses depend strongly on the functional, and whose real carriers often hop as small polarons."}}, "run_times": {"this_property": ["r²SCAN+rVV10 single point with band energies, 6 runs (18 atoms, 98 k-points, spin-polarised): from 47 s (bands at 7 k-points) to 2.9 min (bands at 320 k-points) on 16 vCPUs (Intel Xeon), summing to 11 min.", "BoltzTraP2, band interpolation and Boltzmann transport (18 atoms, 10 bands, 334 irreducible k-points): 4 s on 4 vCPUs (AMD EPYC).", "Together these used 2.8 vCPU-hours."]}}